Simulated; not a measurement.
{"property": "adsorption energy", "adsorbate": "SiMe3F", "adsorbate_name": "fluorotrimethylsilane", "adsorbate_formula": "C3H9FSi", "surface": "bare Ir(111)", "series": ["Adsorption of trimethylsilyl compounds, Me3SiX, on bare Ir(111), changing the group X", "Adsorption of SiMe3F on the close-packed faces of bare metals, changing the metal"], "definition": "The energy of the slab with one adsorbate, less those of the relaxed clean slab and the free adsorbate, so that a negative one means binding. It has no zero-point, thermal or spin–orbit term.", "method": "Plane-wave PAW DFT, with a dipole correction and Gaussian smearing of 0.2 eV, extrapolated to none. r²SCAN+rVV10 relaxed the slabs at a cutoff of 570 eV with a shifted 2×2 mesh, and their energies are single points with a shifted 3×3 mesh. rev-vdW-DF2 and vdW-DF2 each relaxed the lowest structure and its references again, with no search of its own (so a looser form may be lower in it) and with the slab scaled to its own lattice, at 510 eV (570 for vdW-DF2). The free adsorbate is in a box, at Γ with 0.01 eV of smearing, relaxed from a conformer that the learned potential OrbMol chose. The DFT code's cutoffs are the middle of a smooth edge, and its single points have its search for lower electronic states. The slab's runs have no spin.", "slab": "The slab was cut from the bulk crystal, with 4 atomic layers. The lowest 2 are held at the bulk's places. Its cell has 64 Ir, and one adsorbate on one side, which is 0.98 per nm².", "search": "The learned potential PET-MAD with D3 and another learned potential proposed poses from 240 starts and 48 further moves. DFT took a few steps in 10 trials, and went on to relax 3. The search was for the whole molecule, and didn't look for its reactions, whose products may lie much lower. Starts were put in contact, so a barrier may lie between the gas and a structure here.", "known_errors": "Against 16 measured energies of NH₃ and small organic molecules on Cu, Ag, Au and Pt, r²SCAN+rVV10 failed our check. It missed them by 0.22 eV on average (31% of their mean), always binding too strongly, and changes between like cases by 0.22 eV (42%). The other methods' errors in the energies were 11% in rev-vdW-DF2, 34% in vdW-DF2 and 55% in RPBE (4 cases). None of those adsorbates had F or Si. Against the RPA on its own structures, on Cu, Ru, Mo and TiN, r²SCAN+rVV10 bound molecules more strongly by 0.42 eV on average (44%, in 38 cases), and atoms and radicals by 0.45 eV (12%, in 17). rev-vdW-DF2 did so by 21% and 13%. In 70 random cases, two searches that were at least as thorough as this one differed by over 0.05 eV in five (by up to 1.2 eV, or about 50%), and in a sixth only one of them found a minimum with the molecule whole. So a lower structure is missed in a few per cent or more. In 25 cases, 1.3 to 2 times the area moved the energy by 0.02 eV on average (1%), and 0.19 at most. On ten metallic faces two more held layers moved CO's and O's energies by 0.06 eV on average (2%), and by 0.13 at most. ", "adsorption_energy_eV": {"r²SCAN+rVV10": -0.57, "rev-vdW-DF2": -0.4, "vdW-DF2": -0.39}, "agreement": "The 3 functionals agree on the sign. They span 0.18 eV, or 32% of r²SCAN+rVV10's value.", "log10_of_the_desorption_rate_per_s": {"about": "Only an estimate, which takes the binding energy for the barrier. Its prefactor of 1e16 per second is assumed, and could be off by two or three powers of ten. Each 0.1 eV of error in the energy is about another, and r²SCAN+rVV10 mostly binds too strongly, so the true rate is probably higher, and may lie outside the range. A reaction may come first.", "150 °C": {"r²SCAN+rVV10": 9, "range_over_the_functionals": [9, 11]}, "300 °C": {"r²SCAN+rVV10": 11, "range_over_the_functionals": [11, 13]}}, "in_r²SCAN+rVV10": {"geometry": {"about": "A bond here is a distance within 0.4 Å of the sum of two covalent radii, or 0.3 Å with H, and a partial one within about 0.7 Å.", "binding": "Its F is near enough to the surface's Ir for a long or partial bond.", "bonds_to_the_surface": {"adsorbate F (which had bonds to 1 Si) to surface Ir": {"ang": [2.58], "bond_index_ICOBI": [0.05]}}, "height_of_its_lowest_F_over_the_outermost_Ir_ang": 2.59, "its_most_changed_bonds_free_and_adsorbed_ang": {"Si–F": [[1.61, 1.634]]}, "largest_move_in_the_slab_but_for_H_ang": {"Ir": 0.01}, "shortest_distance_to_its_periodic_images_ang": 5.99}, "parts_of_the_energy_eV": {"straining_the_slab": 0.0, "straining_the_adsorbate": 0.02, "between_its_periodic_images_without_the_slab": 0.0, "joining_the_two_in_those_shapes": -0.59}, "rVV10's_term_within_the_whole_eV": -0.41, "bader_charges_e": {"net_on_the_adsorbate's_atoms": -0.02, "at_its_closest_bonds_before_and_after": {"adsorbate F (which had bonds to 1 Si)": [-0.88, -0.89], "surface Ir": [-0.07, 0.04]}}, "dipole_of_the_free_adsorbate_debye": 1.78, "work_function_clean_and_covered_eV": [5.63, 4.75], "d_band_centre_of_the_clean_site_from_the_fermi_level_eV": {"Ir": -2.32}, "other_relaxed_structures": [{"binding": "No atom of it is within bonding distance of the surface, and it has no ordinary hydrogen bond.", "energy_from_the_same_zero_eV": -0.52}], "structure": {"about": "In Å, from the slab's nearest atom, with z along the outward normal.", "cell_ang": [[10.844, 0.0, 0.0], [-5.422, 9.391, 0.0], [0.0, 0.0, 28.0]], "adsorbate": ["Si -0.86 0.51 3.78", "C -0.94 2.35 3.59", "H 0.06 2.79 3.50", "H -1.44 2.82 4.45", "H -1.50 2.64 2.69", "C -2.52 -0.29 3.59", "H -3.04 0.07 2.69", "H -2.44 -1.38 3.51", "H -3.17 -0.06 4.44", "C -0.01 0.00 5.35", "H 0.09 -1.08 5.40", "H -0.57 0.34 6.22", "H 0.99 0.43 5.40", "F 0.09 -0.06 2.58"], "nearest_atoms_of_the_slab": ["Ir 0.00 0.00 0.00", "Ir -2.72 0.00 -0.01", "Ir -1.36 2.36 -0.01", "Ir -5.42 0.00 -0.01", "Ir -2.71 4.70 -0.01", "Ir -4.07 2.35 -0.01", "Ir 1.36 -2.35 -0.02", "Ir 2.72 0.00 -0.02", "Ir 0.00 4.70 -0.01", "Ir -1.36 -2.35 -0.02", "Ir 1.36 2.35 -0.02", "Ir -4.07 -2.35 -0.01"]}}, "as_the_other_functionals_relaxed_it": {"rev-vdW-DF2": {"lattice_longer_by_percent": 0.6, "binding": "No atom of it is within bonding distance of the surface, and it has no ordinary hydrogen bond.", "distance_from_its_F_to_Ir_ang": 2.77}, "vdW-DF2": {"lattice_longer_by_percent": 4.0, "binding": "No atom of it is within bonding distance of the surface, and it has no ordinary hydrogen bond.", "distance_from_its_F_to_Ir_ang": 2.96}}, "orbital_levels_from_the_vacuum_eV": {"about": "An empty level within 1.2 eV of the vacuum is left out.", "r²SCAN+rVV10": {"free_adsorbate": {"highest_filled": -7.49}}}, "runs_below": "They are those on the slab with its adsorbate, and any that ran out of memory. The references' had like inputs, and are left out with their warnings. The first steps were stopped after six on purpose, which the DFT code can call a failure.", "run_times": ["relaxations with a learned potential, and not DFT (78 atoms): 24 s on one shared H100.", "search for poses with the learned potential PET-MAD-S 1.6.0 and D3 (78 atoms): 866 s on 16 vCPUs (Intel Xeon).", "r²SCAN+rVV10 first steps from several poses in the DFT code, 3 runs (78 atoms): 905 to 1,648 s each on 8 vCPUs (AMD EPYC, Intel Xeon).", "r²SCAN+rVV10 relaxation, 2 runs (78 atoms): 1,000 to 1,068 s each on 8 vCPUs (Intel Xeon).", "r²SCAN+rVV10 single point, 2 runs (78 atoms): 369 to 854 s each on 8 vCPUs (AMD EPYC).", "rev-vdW-DF2 relaxation (78 atoms): 513 s on 8 vCPUs (AMD EPYC).", "rev-vdW-DF2 single point (78 atoms): 585 s on 8 vCPUs (Intel Xeon).", "vdW-DF2 relaxation (78 atoms): 711 s on 8 vCPUs (AMD EPYC).", "vdW-DF2 single point (78 atoms): 164 s on 8 vCPUs (AMD EPYC)."]}